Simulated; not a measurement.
{"formula": "Ba2AlGeP", "space_group": "P2_1/m", "property": "orbital make-up of the electronic states", "method": {"name": "r²SCAN+rVV10, with Löwdin's projections of the states", "program": "our DFT code", "known_error": "In our tests on 61 crystals, our DFT code and VASP agreed within 0.05 eV on a centre and 1 point on a share nine times in ten, but another choice of orbitals often changes a share by 10 to 60% of itself, and typically moves a centre by 0.1 eV, or by 0.3 for an early metal's d and 0.7 for a metal's p."}, "notes": ["Our DFT code projects the states on free atoms' orbitals, made orthogonal by Löwdin's method, and our own script averages over energy, so counts and shares are approximate.", "A shell's centre is the mean energy of the middle 80% of its filled states, over all its element's atoms, and its marks are the means around their 10% and 90% points. Its count includes its share of the bonds, so a formally empty shell has one too.", "Energies are from the valence-band top, and states are counted down to −17 eV. A shell may have gaps between its marks, so its centre is a mean and needn't be a level. Weight in a distant band can pull a mark far out, and the centre too.", "The shares of the highest filled and the lowest empty state are means over any states that are degenerate with them. Those within 0.3 eV can differ, since a flatter band nearby can outweigh that state.", "The rest of the states lies in shells that aren't named, such as most elements' outer s, or in no orbital, as between the atoms. Most metals' empty p shells aren't projected on, so their neighbours' counts and shares take in part of that weight.", "The empty d shell of Ba is projected on for the shares, and not for the counts.", "The d shell of Ba is wide enough to take in part of the neighbours' states, so its weight in the filled states can be too high.", "These states are calculated without spin–orbit coupling, which would split Ba 5p."], "caution": "The crystal's structure or ground state is in some doubt; see the notes after the results.", "values": {"filled_shells": {"Ba 5p": {"electrons_per_atom": 6.0, "centre_eV": -13.37, "lower_mark_eV": -13.7, "upper_mark_eV": -12.7}, "Al 3p": {"electrons_per_atom": 2.1, "centre_eV": null, "lower_mark_eV": null, "upper_mark_eV": -0.8}, "Ge 4s": {"electrons_per_atom": 1.5, "centre_eV": -7.62, "lower_mark_eV": -8.4, "upper_mark_eV": -3.9}, "Ge 4p": {"electrons_per_atom": 3.7, "centre_eV": -1.27, "lower_mark_eV": -3.9, "upper_mark_eV": -0.4}, "P 3p": {"electrons_per_atom": 4.7, "centre_eV": -1.81, "lower_mark_eV": -4.2, "upper_mark_eV": -0.6}}, "shares_within_0.3_eV_of_the_valence_band_top_percent": {"Ge 4p": 45, "P 3p": 34, "Ba 5d": 9, "Al 3p": 8, "the rest": 4}, "shares_within_0.3_eV_of_the_conduction_band_bottom_percent": {"Ba 5d": 52, "Al 3p": 29, "P 3p": 7, "Ge 4p": 7, "the rest": 5}, "shares_of_the_highest_filled_state_percent": {"Ge 4p": 45, "P 3p": 40, "Al 3p": 10, "Ba 5d": 2, "the rest": 3}, "shares_of_the_lowest_empty_state_percent": {"Ba 5d": 55, "Al 3p": 32, "P 3p": 8, "Ge 4p": 1, "the rest": 4}}, "structure": {"cell": {"a": 7.861, "b": 4.367, "c": 9.883, "beta": 107.35}, "sites": [["Ba", "2e", 0.1892, 0.25, 0.4061], ["Ba", "2e", 0.2298, 0.25, 0.9568], ["Al", "2e", 0.5168, 0.25, 0.7373], ["Ge", "2e", 0.6591, 0.25, 0.2999], ["P", "2e", 0.8207, 0.25, 0.8242]], "relaxed_in": "r²SCAN+rVV10", "starting_structure": "a calculated one from the Alexandria database"}, "ground_state": {"method": "r²SCAN+rVV10", "program": "our DFT code", "energy_above_hull_meV_per_atom": 50, "magnetic_order": "none"}, "notes_on_the_results": {"notes": ["Part of Al 3p lies far down, among the s bands, which pull its lower mark down to −9.7 eV, and can pull its centre too, which comes out at −3.43 eV, so neither is given as a value.", "The highest energy at which Ba 5p holds most of the states is −13.05 eV, and the next band begins 3.20 eV above that.", "The remaining notes are on the crystal's structure and ground state.", "In r²SCAN+rVV10, a gap as narrow as this crystal's is often half the real one, or less."]}, "run_times": {"this_property": ["Our DFT code, r²SCAN+rVV10 single point with density of states, 2 runs (10 atoms, 84 k-points, 624-point k-mesh for the density of states): 33 to 41 s each on 16 vCPUs (AMD EPYC).", "Of these, the runs added for the analysis of the shells (methods run: r²SCAN+rVV10) used 11 vCPU-minutes.", "Of these, the runs added for the analysis of the band edges (methods run: r²SCAN+rVV10) used 8.8 vCPU-minutes.", "A calculation may also rest on runs that weren't added for it."]}}